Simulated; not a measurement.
{"subject": "Segregation of N as an interstitial to the coincidence interface of Al3Sc(111) with O-terminated α-quartz SiO2(0001)", "series": ["Guests as interstitials at the coincidence interface of Al3Sc(111) with O-terminated α-quartz SiO2(0001), in which the guest changes", "N as an interstitial at the interfaces of Al3Sc (L12), in which the other material or the faces that meet changes"], "method": "Plane-wave PAW r²SCAN, at a cutoff of 540 eV, with no spin–orbit coupling, zero-point energy or entropy. The periodic cell has 148 sites and one guest for every 0.87 nm² of the interface, 10.0 Å from its images. Its size is fixed, and its second interface, whose atoms are held, is 15.5 Å away across the Al3Sc. The learned potential PET-MAD proposed forms at the interface from 66 starts. r²SCAN relaxed 6 of those forms, mostly the likeliest to be lowest. The perfect crystal, in a cell of 108 sites, was searched likewise. Throughout, the perfect crystal included, the guest is an added atom. It may prefer another sort of site, which isn't compared here. A guest beside a vacancy wasn't tried, and a large one may lie lower there. Nor was it tried on the sites of the SiO2 or inside that, where it may lie lower. Relaxations ran to 0.015 eV/Å, looser than the program's default, on 4 k-points with a Gaussian smearing of 0.25 eV. Each energy is a single point on 27 k-points, at a smearing of 0.15 eV, with a search for lower electronic states, extrapolated to no smearing. In those the program solves a few k-points and interpolates to the rest, which isn't its default, and the search's trials take a coarser mesh. The other cells' meshes are about as dense. The other methods are such single points on r²SCAN's lowest structures, scaled to their own volume of Al3Sc: PBEsol (510 eV, lengths × 0.9961) and RPBE (510 eV, lengths × 1.0128). Neighbours are an element's atoms up to 1.25 times as far as its nearest. A Bader charge is left out where the program warned that the basins are ill-defined. A segregation energy is a form's energy less that of the guest's lowest form in the perfect crystal, so a negative one means that the interface binds it. Whether the guest would dissolve or precipitate isn't tested.", "known_errors": "In our tests on 6 cases at interfaces, twice the area moved the lowest segregation energy by 0.04 eV on average (8% of the mean size, and at most 0.11 eV), and the change in the work of separation by 0.07 eV on average (8% of the mean size, and at most 0.18 eV). Harder searches on other potentials found a form over 0.05 eV lower, in the bulk or at the interface, in none of 20 random cases, and on the faces in 4 of 20. None of those tests had a compound wire or SiO2. An added guest in a conducting compound has many forms. ", "lab_check": "Too few measurements could be compared to pass or fail our segregation energies at interfaces. Against the only one, a loosely measured enthalpy at Al's interface with Al₂O₃, r²SCAN bound the guest too weakly, by 57% of the measured size.", "clean_interface": {"method": "r²SCAN", "surface_cells_of_wire_and_partner": [3, 4], "angle_between_their_shortest_lattice_vectors_deg": 30.0, "wire_strain_percent": 0, "partner_principal_strains_percent": [1.7, 1.7], "wire_thickness_A": 15.5, "partner_thickness_A": 10.6, "wire_atoms_in_a_full_layer": 12, "wire_atoms_added_at_the_interface": 8, "wires_outer_layers": [{"atoms": 8, "spacing_from_the_partners_first_layer_A": 1.27}], "pairs_across_the_interface": {"Al-O": {"shortest_A": 1.75, "within_2.24_A": {"pairs_per_nm2": 10.4, "mean_A": 1.86}}, "Al-Si": {"shortest_A": 2.98}, "Sc-O": {"shortest_A": 2.05, "within_2.83_A": {"pairs_per_nm2": 6.9, "mean_A": 2.21}}, "Sc-Si": {"shortest_A": 3.06, "within_3.37_A": {"pairs_per_nm2": 2.3, "mean_A": 3.07}}}, "parted_face": "The faces keep the interface's own arrangement or number of atoms, so they aren't both perfect.", "work_of_parting_one_layer_within_the_wire_J_m2": 2.08, "bonds_that_the_partners_bare_face_formed_A": {"O-O": [1.46, 1.61, 1.62]}, "partner": "Every layer of it has distorted, by 0.23 to 0.9 Å.", "found_by": "learned potentials' searches over translations and the number of the wire's formula units, with the lowest forms relaxed in r²SCAN. The orientation and termination were chosen, and the interface was kept sharp."}, "in_the_perfect_crystal": [{"form": "interstitial", "r²SCAN": {"nearest_site_of_the_clean_cell_A": 2.04, "guest_to_neighbours_A": {"Al": [2.02, 2.02, 2.02, 2.02], "Sc": [2.16, 2.16]}, "guest_Voronoi_volume_A3": 8.8, "largest_move_of_the_host_A": 0.12, "guest_Bader_charge_e": -2.69}}, {"form": "interstitial", "r²SCAN": {"nearest_site_of_the_clean_cell_A": 1.68, "guest_to_neighbours_A": {"Al": [1.83, 1.83, 1.84], "Sc": [2.06]}, "guest_Voronoi_volume_A3": 10.4, "largest_move_of_the_host_A": 0.15, "guest_Bader_charge_e": -2.44, "above_the_lowest_eV": 0.7}}], "at_the_interface": [{"form": "interstitial, 1.3 Å from the plane", "such_places_per_nm2": 1.15, "r²SCAN": {"nearest_site_of_the_clean_cell_A": 1.84, "guest_to_neighbours_A": {"Al": [1.92], "Sc": [2.04, 2.04, 2.33]}, "guest_Voronoi_volume_A3": 13.5, "largest_move_of_the_host_A": 0.44, "segregation_energy_eV": -1.86}}, {"form": "interstitial, 0.8 Å from the plane", "such_places_per_nm2": 1.15, "r²SCAN": {"nearest_site_of_the_clean_cell_A": 2.15, "guest_to_neighbours_A": {"Al": [1.9, 2.0], "Sc": [2.03, 2.08]}, "guest_Voronoi_volume_A3": 12.6, "largest_move_of_the_host_A": 1.56, "segregation_energy_eV": -1.78}}, {"form": "interstitial, 1.9 Å from the plane", "such_places_per_nm2": 1.15, "r²SCAN": {"nearest_site_of_the_clean_cell_A": 1.81, "guest_to_neighbours_A": {"Al": [1.91, 1.92, 2.0], "Sc": [2.14, 2.26]}, "guest_Voronoi_volume_A3": 11.1, "largest_move_of_the_host_A": 0.2, "segregation_energy_eV": -1.78}}, {"form": "interstitial, 0.9 Å from the plane", "such_places_per_nm2": 1.15, "r²SCAN": {"nearest_site_of_the_clean_cell_A": 1.34, "guest_to_neighbours_A": {"Al": [1.82, 1.83, 1.98], "Sc": [2.0]}, "guest_Voronoi_volume_A3": 11.4, "largest_move_of_the_host_A": 1.42, "segregation_energy_eV": -1.7}}, {"form": "interstitial, 1.2 Å from the plane", "such_places_per_nm2": 1.15, "r²SCAN": {"nearest_site_of_the_clean_cell_A": 1.84, "guest_to_neighbours_A": {"Al": [1.85, 1.91, 2.0], "Sc": [2.32]}, "guest_Voronoi_volume_A3": 12.9, "largest_move_of_the_host_A": 0.6, "guest_Bader_charge_e": -2.38, "segregation_energy_eV": -1.37}}, {"form": "interstitial, 1.4 Å from the plane", "such_places_per_nm2": 1.15, "r²SCAN": {"nearest_site_of_the_clean_cell_A": 1.46, "guest_to_neighbours_A": {"Al": [1.84, 1.86, 1.86], "Sc": [2.4]}, "guest_Voronoi_volume_A3": 13.9, "largest_move_of_the_host_A": 0.43, "segregation_energy_eV": -1.18}}], "lowest_form": {"segregation_energy_eV": {"r²SCAN": -1.86, "PBEsol": -1.57, "RPBE": -1.7}, "agreement": "The methods agree on the sign. In r²SCAN, PBEsol and RPBE the interface binds the guest. They span 0.29 eV, or 16% of the largest."}, "cohesion": {"method": "The cell is parted between its two materials by 13 Å of vacuum, with a dipole correction, and relaxed. The change in the work of separation is the guest's energy on the faces less that in its lowest form at the interface (Rice and Wang's measure), so a positive one strengthens it and a negative one embrittles it. This is ideal brittle parting, with no plasticity, and it matters only as far as the guest gathers there. r²SCAN relaxed 5 of the potential's forms on the faces. The two materials stay joined at the cell's second interface.", "lab_check": "This sort missed its lab check, of the sign of a guest's effect on adhesion. With the guest in the lowest form that counted on either face, r²SCAN (in some cases r²SCAN+rVV10) had the right sign in 12 of 13 cases where it lowers a measured adhesion, and in 6 of 11 where it raises one (3 of 11 before we found values on oxides' faces unsound, and stopped counting them). With the guest kept on the wire's face those were 9 of 13 and 9 of 11. Most of the measurements are loose, and a bare face can be far more reactive than a real one.", "doubts": ["The bare oxygen-rich face is far more reactive than a real one, and the lowest way of pairing its oxygens wasn't searched for.", "Some of these results are doubtful; see the notes after them."], "with_the_guest_on_the_face_of_the_wire": {"form": "added, 1.3 Å beneath the outermost plane of the face of Al3Sc", "r²SCAN": {"guest_to_neighbours_A": {"Al": [1.94, 1.98, 2.02], "Sc": [2.05, 2.16]}, "guest_Voronoi_volume_A3": 13.5, "largest_move_of_the_host_A": 0.29, "change_in_work_function_eV": 0.01, "segregation_energy_eV": -1.14}, "change_in_work_of_separation_eV_per_guest": {"r²SCAN": 0.71, "PBEsol": 0.52, "RPBE": 0.64}, "at_this_coverage": {"r²SCAN": {"J_m2": 0.13, "percent_of_the_clean_work": 2.2}}, "agreement": "The methods agree on the sign. In r²SCAN, PBEsol and RPBE it raises the work of this parting, which may not be the easiest. They span 0.19 eV, or 27% of the largest."}, "with_the_guest_on_the_face_of_the_other_material": "No value is given. That parting may be the easier one.", "notes_on_the_results": {"doubts": ["In r²SCAN, PBEsol and RPBE, on the faces, the cell without the guest is magnetic, and the guest can change its moments.", "The clean Al3Sc parts more easily within itself, so this isn't where the joint would break, and its own atoms may also gain by staying on the other face.", "So its faces are metastable, and the value of a guest that disturbs them is unsure by up to about 3.8 eV."]}}, "structure": {"about": "The lowest form at the interface, relaxed in r²SCAN, in Å, from the guest outwards. The interface is normal to z.", "cell": [[8.669, 5.005, 0.0], [-8.669, 5.005, 0.0], [-0.989, 0.614, 26.076]], "atoms": "N 0.00 0.00 0.00; Al 0.43 1.05 -1.54; Sc -1.41 1.28 0.72; Sc 1.34 -1.18 1.00; Sc -1.15 -1.33 -1.52; O -0.43 -2.27 1.83; O -2.29 -0.38 1.85; Al 1.77 -1.53 -1.88; Al -2.79 1.07 -1.79; Si -1.56 -1.52 2.75; O 3.18 0.02 1.51; O -0.79 3.07 1.61; O 1.49 -0.08 3.28; Al -0.93 -3.52 0.57; Al 3.15 1.13 -1.70; Al -3.72 -0.28 0.73; O 2.12 2.30 2.17; Si 2.68 0.95 2.75; Al -1.25 3.39 -1.78; Al 0.05 4.16 0.39; O -0.86 -0.81 4.02; Al -1.24 0.23 -4.02; Al 0.34 -3.85 -1.74; O 2.63 -2.95 1.56; Al 2.52 3.39 0.86; Sc 1.64 3.58 -1.83; Sc 1.65 0.25 -4.12; Si 0.54 -0.26 4.61; Al 0.18 -2.27 -4.08; Al -4.15 -1.50 -1.57; O -2.45 2.37 3.38; Al 4.77 -0.33 0.71; O -2.64 -2.61 3.24; Al 0.18 2.72 -4.12; Si -1.77 3.72 2.75; Al -4.60 2.15 0.32; Sc 4.56 -1.38 -1.89; Al -2.67 -2.26 -4.01; O 0.39 1.17 5.31; O -5.13 -0.40 1.95; O 3.73 1.24 3.94; Al -2.70 2.71 -4.16; Al 3.07 -2.29 -4.17; Al 3.08 2.73 -4.12; Sc -4.14 0.20 -4.16; O 1.15 -1.35 5.64; O -0.89 4.44 3.88; Al -5.57 1.05 -1.86; Si -3.51 2.05 4.55; Al 4.53 0.27 -4.13; O -2.93 0.81 5.38; O 5.78 -0.31 2.16; Al 5.97 1.12 -1.49; O -4.91 1.57 3.88; Si -5.80 0.91 2.70; Al 0.19 -0.61 -6.47; O 0.19 -3.79 5.41; O 1.10 3.72 5.44; Si 0.92 2.36 6.29; O -3.93 -1.68 5.29; Sc -1.26 1.86 -6.45; Al 1.63 1.89 -6.49; Al -2.69 -0.63 -6.45; Si 0.93 -2.76 6.41; Si 5.08 1.96 4.48; Si -3.29 -0.52 6.22; Al 3.07 -0.61 -6.49; O -1.92 -1.03 6.89; Al -1.26 -3.12 -6.43; Sc 1.63 -3.11 -6.50; O 2.36 1.96 6.90; O 5.00 -1.66 5.51; Al 0.18 4.39 -6.46; O -0.17 2.52 7.47; O -7.16 0.35 3.34; Al -4.15 1.88 -6.51; O 5.80 0.90 5.45; Sc 4.52 1.91 -6.47; O 0.00 -2.59 7.72; Al -7.03 0.24 -4.16; O 4.13 0.05 7.28; Si 5.41 -0.36 6.39; Sc 7.41 0.22 -4.04; Si -1.19 -1.61 8.21; O -4.35 -0.12 7.36; Al -5.59 -0.61 -6.51; Si 3.08 1.02 8.01; Al 5.97 -0.61 -6.47; Al 0.17 1.02 -8.83; O 1.98 0.10 8.72; Sc -1.29 -1.49 -8.81; O -0.57 -0.43 9.09; Si -1.14 3.43 8.38; Al 1.61 -1.45 -8.88; Al -2.74 1.03 -8.83; Si -8.17 -0.10 4.52; O -6.31 1.62 6.81; Al 3.04 1.04 -8.87; Al -1.28 3.53 -8.79; Al 0.16 -3.96 -8.80; Sc 1.61 3.56 -8.86; O -2.30 -2.38 9.11; Si -5.46 0.87 7.97; O -2.19 2.51 9.21; Si 0.77 0.15 9.80; Al -4.17 -1.47 -8.87; O 6.67 -0.64 7.35; Sc 4.50 -1.45 -8.85; O 3.81 2.01 9.07; O -4.78 2.03 8.83; O -0.24 4.36 9.37; O 0.48 1.62 10.32; Al -5.62 1.05 -8.88; Al 5.92 1.05 -8.83; Si -3.69 2.70 9.82; Si -3.67 -2.36 9.94; O -6.43 -0.12 8.80; O 1.17 -0.83 11.06; Al -1.30 0.20 -11.09; O 4.73 -0.79 10.22; Al 0.17 -2.33 -11.16; Al 0.12 2.72 -11.12; Sc 1.58 0.25 -11.35; O -4.14 -1.00 10.68; Al -2.76 2.67 -11.16; Al 3.00 -2.28 -11.23; Al -2.69 -2.32 -11.31; O 1.71 3.68 11.23; Al 3.03 2.69 -11.24; O -3.83 1.82 11.25; Sc -4.19 0.13 -11.30; Al 4.50 0.24 -11.24; Al 0.49 2.30 11.96; Si -7.47 -0.26 10.01; O 5.19 1.69 11.31; Sc 0.58 -2.48 12.33; Al 2.18 -0.06 12.46; Al -3.73 0.06 12.11; Al -1.18 -0.13 12.68; Al 4.85 -0.09 11.88; Al -2.21 -2.66 12.63; Sc -2.27 2.44 12.69; Sc 3.39 2.56 12.42; O -7.39 1.06 10.94; Sc 7.34 0.16 -11.08; Al -7.12 0.22 -11.26; Al -1.02 4.87 12.66; Al -5.09 2.57 12.69; Al -6.77 0.08 12.54"}, "run_times": ["relaxations with the learned potential PET-MAD, which propose the guest's sites, 4 runs (108 to 148 atoms): 170 to 1,355 s each on 16 vCPUs (AMD EPYC).", "r²SCAN relaxation, 14 runs (108 to 149 atoms): 58 to 360 s each on 8 vCPUs (AMD EPYC, Intel Xeon).", "r²SCAN single point, with a search for lower electronic states, in the DFT code, 3 runs (108 to 109 atoms): 312 to 498 s each on 8 vCPUs (AMD EPYC).", "PBEsol stresses of the perfect crystal, for its lattice, in the DFT code (4 atoms): 5 s on 16 vCPUs (AMD EPYC).", "PBEsol single point, with a search for lower electronic states, in the DFT code, 2 runs (108 to 109 atoms): 115 to 146 s each on 8 vCPUs (AMD EPYC).", "RPBE stresses of the perfect crystal, for its lattice, in the DFT code (4 atoms): 5 s on 16 vCPUs (AMD EPYC).", "RPBE single point, with a search for lower electronic states, in the DFT code, 2 runs (108 to 109 atoms): 160 to 171 s each on 8 vCPUs (AMD EPYC, Intel Xeon).", "r²SCAN single point, with a search for lower electronic states, in the DFT code, 10 runs (148 to 149 atoms): 30 to 59 s each on one H200.", "PBEsol single point, with a search for lower electronic states, in the DFT code, 4 runs (148 to 149 atoms): 16 to 34 s each on one H200.", "RPBE single point, with a search for lower electronic states, in the DFT code, 4 runs (148 to 149 atoms): 18 to 51 s each on one H200.", "r²SCAN relaxation, 7 runs (148 to 149 atoms): 23 to 34 s each on one H200.", "r²SCAN relaxation (149 atoms): 27 s on one H100.", "r²SCAN relaxation (148 atoms): 479 s on 16 vCPUs (AMD EPYC).", "r²SCAN single point, with a search for lower electronic states, in the DFT code (149 atoms): 767 s on 32 vCPUs (Intel Xeon).", "PBEsol single point, with a search for lower electronic states, in the DFT code (149 atoms): 416 s on 32 vCPUs (Intel Xeon).", "RPBE single point, with a search for lower electronic states, in the DFT code (149 atoms): 411 s on 32 vCPUs (Intel Xeon)."]}